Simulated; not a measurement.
{"formula": "CsLi2BS3", "space_group": "Pnma", "property": "electronic permittivity and Born charges", "method": {"name": "HSE06 perturbation theory, with the ions held, on the structure from r²SCAN", "program": "dft", "known_error": "In our tests of HSE06 on 19 crystals without moments, the electronic permittivity was typically 2% from the measured one, and at worst 35% too low."}, "notes": ["The indices and the reflectance, at normal incidence, hold well below the gap and above the vibrations, and the polarisability is by Clausius and Mossotti's relation. A single permittivity is a mean over directions, and the single index and the reflectance follow from the mean electronic permittivity. The principal indices are listed lowest first, and the birefringence is their spread.", "Tensors have x along a and y in the plane of a and b, and a Born tensor is that of the atom at its site's listed position, with a row for each direction of the field. An element's sites are numbered in the structure's order.", "The structure's stability wasn't tested in HSE06.", "The remaining notes are on the crystal's structure and ground state.", "The gap in r²SCAN is typically 20 to 30% too narrow, by our tests."], "caution": "Some of these results are doubtful; see the notes after them.", "values": {"electronic_permittivity": 3.37, "refractive_index": 1.83, "principal_refractive_indices": [1.796, 1.804, 1.903], "birefringence": 0.107, "reflectance_below_the_gap": 0.087, "electronic_polarisability_Å3_per_formula_unit": 17.0, "electronic_permittivity_tensor": [[3.23, 0, 0], [0, 3.62, 0], [0, 0, 3.25]], "born_charges_e": [{"site": "Cs", "mean": 1.38, "tensor": [[1.4, 0, -0.14], [0, 1.21, 0], [0.1, 0, 1.51]]}, {"site": "Li", "mean": 0.97, "tensor": [[0.94, -0.2, 0.17], [-0.06, 1.04, 0.33], [0.12, 0.3, 0.94]]}, {"site": "B", "mean": 1.39, "tensor": [[0.92, 0, 1.21], [0, 2.46, 0], [1.16, 0, 0.81]]}, {"site": "S1", "mean": -1.56, "tensor": [[-1.69, 0, -0.63], [0, -1.51, 0], [-0.58, 0, -1.49]]}, {"site": "S2", "mean": -1.58, "tensor": [[-1.25, 0.3, 0.28], [0.38, -2.12, -0.36], [0.26, -0.32, -1.36]]}]}, "structure": {"cell": {"a": 10.023, "b": 8.005, "c": 8.074}, "sites": [["Cs", "4c", 0.0053, 0.25, 0.0578], ["Li", "8d", 0.1319, 0.038, 0.5356], ["B", "4c", 0.3316, 0.25, 0.846], ["S", "4c", 0.4596, 0.25, 0.0106], ["S", "8d", 0.23, 0.549, 0.2749]], "relaxed_in": "r²SCAN", "starting_structure": "a measured one from the Crystallography Open Database"}, "ground_state": {"method": "r²SCAN", "program": "dft", "energy_above_hull_meV_per_atom": 0, "magnetic_order": "none"}, "notes_on_the_results": {"notes": ["Those differ slightly, which adds to the error of any difference between the runs, and can by itself fail a check.", "The field's k-mesh was a little too coarse. So HSE06's response is corrected by two thirds of the change that r²SCAN shows from that mesh to a converged one, since HSE06's electronic permittivity changed by about that share in our tests. Uncorrected, the mean electronic permittivity is 3.31."]}, "run_times": {"this_property": ["HSE06 single point (28 atoms, 4 k-points): 26 s on 16 vCPUs (Intel Xeon).", "HSE06 DFPT permittivity and Born charges with their ground state (28 atoms, 4 k-points): 13 min on 16 vCPUs (Intel Xeon).", "r²SCAN DFPT permittivity and Born charges with their ground state (28 atoms, 4 k-points): 67 s on 16 vCPUs (Intel Xeon).", "r²SCAN DFPT permittivity and Born charges with their ground state (28 atoms, 3×3×3 k-mesh, further k-points of its own for the field's response): 28 s on 16 vCPUs (AMD EPYC).", "Together these used 4.1 vCPU-hours."]}}